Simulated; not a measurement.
{"formula": "CdZr4(PO4)6", "space_group": "R-3", "property": "elastic stiffness", "method": {"name": "r²SCAN, from the stresses under strains of about 1% with the atoms relaxed, at 0 K", "program": "dft", "known_error": "In our tests of r²SCAN on semiconductors and insulators without moments, the bulk modulus was typically 6% from the measured one (167 crystals), and the shear modulus 4%, mostly too high (57)."}, "notes": ["The constants are the independent ones, in Voigt's notation, with x along a and y in the plane of a and b.", "The first three moduli are a polycrystal's, as Hill's means of Reuss's and Voigt's bounds, and they give the sound speeds and the Debye temperature. The hydrostatic bulk modulus is a single crystal's, in the limit of zero pressure. The minimum conductivity is Cahill's estimate of what vibrations alone would carry in the same solid fully disordered, at high temperature, and isn't the crystal's.", "An elastically stable crystal can still have unstable vibrations.", "The remaining notes are on the crystal's structure and ground state.", "The gap in r²SCAN is typically 20 to 30% too narrow, by our tests."], "structure": {"cell": {"a": 8.901, "c": 22.205}, "sites": [["Cd", "3a", 0, 0, 0], ["Zr", "6c", 0, 0, 0.1479], ["Zr", "6c", 0, 0, 0.3643], ["P", "18f", 0.0113, 0.2936, 0.7463], ["O", "18f", 0.0123, 0.1974, 0.8037], ["O", "18f", 0.0259, 0.202, 0.6909], ["O", "18f", 0.028, 0.208, 0.4133], ["O", "18f", 0.0245, 0.8379, 0.9196]], "relaxed_in": "r²SCAN", "starting_structure": "a calculated one from the Materials Project"}, "values": {"bulk_modulus_GPa": 108, "shear_modulus_GPa": 45.4, "young_modulus_GPa": 119, "poisson_ratio": 0.32, "elastically_stable": true, "elastic_constants_GPa": {"C11": 193, "C12": 93.7, "C13": 74.5, "C33": 128, "C44": 45.9, "C14": -7.4, "C15": -0.3}, "density_g_per_cm3": 3.42, "hydrostatic_bulk_modulus_GPa": 104, "bulk_modulus_bounds_GPa": [104, 111], "shear_modulus_bounds_GPa": [44.5, 46.3], "universal_anisotropy_index": 0.26, "bulk_over_shear_modulus": 2.37, "young_moduli_along_x_y_z_GPa": [130, 130, 88.7], "linear_compressibilities_along_x_y_z_per_TPa": [2.09, 2.09, 5.41], "longitudinal_sound_speed_km_per_s": 7.01, "transverse_sound_speed_km_per_s": 3.64, "mean_sound_speed_km_per_s": 4.08, "debye_temperature_K": 497, "minimum_lattice_thermal_conductivity_W_per_m_K": 1.3}, "ground_state": {"method": "r²SCAN", "program": "dft", "energy_above_hull_meV_per_atom": 0, "magnetic_order": "none"}, "run_times": {"this_property": ["r²SCAN relaxation in a fixed cell for the elastic constants, 5 runs (35 atoms, 50 k-points): from 13 s (2 steps) to 47 s (6 steps) on 16 vCPUs (AMD EPYC), summing to 3.2 min."]}}